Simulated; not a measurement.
{"formula": "CoPd2Te2", "space_group": "Ibam", "property": "magnetic ground state among collinear orders", "method": {"name": "r²SCAN", "program": "dft", "known_error": "On metals of V to Ni other than oxides and halides in our tests, it told rightly whether a magnet has a net moment or is an antiferromagnet in 82 of 96, made strong magnets' net moments 14% too large on average, and gave moments to 13 of 22 that have no magnetic order. Its competing phases and elements may have used one too. Put on one zero, their energies agreed within 0.13 meV per atom in nine of ten, but about one magnetic run in fifty ended in another state."}, "notes": ["The moments are spins alone, and a site's is that within a sphere whose radius is about 0.4 of its atom's shortest bond.", "The values with spin–orbit coupling rest on a further run, with no atom moved and the spins started along c. All the others leave it out.", "Plain r²SCAN's moments in the antiferromagnetic metals that we tested were about right where the measured ones are large, but 1 to 2 μB too high where those are about 2 μB or less. Plain r²SCAN also gives moments, small or large, to many metals that have no magnetic order.", "r²SCAN puts the magnetic metals Cr, Fe and Co too low in energy beside many of their compounds, so this crystal's energy above the hull may be too high."], "caution": "Some of these results are doubtful; see the notes after them.", "structure": {"cell": {"a": 6.307, "b": 11.152, "c": 5.219}, "sites": [["Co", "4a", 0, 0, 0.25], ["Pd", "8j", 0.1319, 0.3935, 0], ["Te", "8j", 0.2163, 0.1422, 0]], "relaxed_in": "r²SCAN", "starting_structure": "a calculated one from the Materials Project"}, "values": {"magnetic_order": "antiferromagnetic", "kind_of_order_is_decided_in_this_method": false, "net_moment_μB_per_formula_unit": 0.0, "site_moments_μB": {"Co": [0.43, -0.43]}, "with_spin_orbit": {"sizes_of_spin_moments_μB": {"Co": 0.46}}, "without_it_on_the_same_k_points": {"sizes_of_spin_moments_μB": {"Co": 0.45}}, "list_of_orders": [{"order": "the ground state's order (spins opposed in half of the Co–Co pairs at 2.61 Å)", "energy_meV_per_magnetic_atom": -1.2}, {"order": "no moments", "energy_meV_per_magnetic_atom": 0}]}, "ground_state": {"method": "r²SCAN", "program": "dft", "energy_above_hull_meV_per_atom": 72}, "notes_on_the_results": {"notes": ["By their coarse meshes of k-points, the list's energies can be several meV off.", "The magnetic order is undecided, since the lowest states are too close to rank with confidence. The values are for one of them. Spins are opposed in half of the Co–Co pairs at 2.61 Å. The spins form (101) layers 2.0 Å apart, two up and two down. DFT often gives a metal weak moments that the real one lacks, so this one's may not be real.", "This is the lowest state found from 15 collinear starts. The list's distances and energies, per Co, are from rougher runs with fewer k-points, on the structure relaxed from parallel spins. With the two compared states relaxed and with the full k-points, this state lies 1.3 meV per Co below the state without moments."]}}